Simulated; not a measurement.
{"formula": "CaSeO3", "space_group": "P2_1/c", "property": "one free layer's structure and bands, and the energy to peel it off the crystal", "method": {"name": "r²SCAN+rVV10, with HSE06 for the gap that is marked so", "program": "dft", "known_error": "In our tests its exfoliation energies lay within the wide scatter of measurements for three crystals and 35% under the one measurement for a fourth, the gaps of 11 monolayers were on average a fifth narrower than tunnelling spectra give on a substrate (which itself narrows them), and the ionisation energies of three dichalcogenides were within 0.15 eV of the usual values on a substrate, so that with the narrow gaps their affinities came out 0.4 to 0.6 eV too large, while wide-gap BN's ionisation energy was 1.5 eV too small. Those tests were all without HSE06."}, "notes": ["X lies along the layer's a, and Y along its b.", "The layer's values leave out spin–orbit coupling.", "The shortest contact between the crystal's layers is Se–O.", "The layer was relaxed with about 14 Å of vacuum between its images, keeping its symmetry, and wasn't tested for distortions or unstable vibrations. Its cell is converged to about 0.3% by its stress, with any steps made between relaxations in fixed cells.", "The space group and the ground state are the bulk crystal's, as are the sizes of the errors in the later notes, though their warnings about the method hold for the layer too.", "The remaining notes are on the crystal's structure and ground state.", "A crystal with this formula and space group has been made, but this one began from another, predicted structure, and needn't have the same arrangement of atoms.", "The gap in r²SCAN+rVV10 is typically 20 to 30% too narrow, by our tests."], "caution": "Some of these results are doubtful; see the notes after them.", "structure": {"free_layer": {"layer_group_in_its_standard_setting": "p2_1/b11", "cell": {"a": 6.371, "b": 8.251, "gamma": 90.0}, "columns": ["element", "x", "y", "height_Å"], "atoms": [["Ca", 0.1596, 0.1923, -0.385], ["Ca", 0.3404, 0.6923, -0.385], ["Ca", 0.6596, 0.3077, 0.385], ["Ca", 0.8404, 0.8077, 0.385], ["Se", 0.6548, 0.0507, -1.967], ["Se", 0.8452, 0.5507, -1.967], ["Se", 0.1548, 0.4493, 1.967], ["Se", 0.3452, 0.9493, 1.967], ["O", 0.5475, 0.8714, -1.582], ["O", 0.9525, 0.3714, -1.582], ["O", 0.0237, 0.6924, -1.484], ["O", 0.4763, 0.1924, -1.484], ["O", 0.6743, 0.5674, -0.626], ["O", 0.8257, 0.0674, -0.626], ["O", 0.1743, 0.9326, 0.626], ["O", 0.3257, 0.4326, 0.626], ["O", 0.5237, 0.8076, 1.484], ["O", 0.9763, 0.3076, 1.484], ["O", 0.0475, 0.6286, 1.582], ["O", 0.4525, 0.1286, 1.582]], "relaxed_in": "r²SCAN+rVV10"}, "bulk_crystal": {"cell": {"a": 6.287, "b": 6.371, "c": 8.251, "beta": 101.25}, "sites": [["Ca", "4e", 0.0617, 0.1574, 0.2021], ["Se", "4e", 0.3189, 0.6593, 0.0987], ["O", "4e", 0.0952, 0.6761, 0.5817], ["O", "4e", 0.2399, 0.0254, 0.7241], ["O", "4e", 0.2611, 0.5565, 0.9071]], "relaxed_in": "r²SCAN+rVV10", "starting_structure": "a calculated one from the Alexandria database"}}, "values": {"exfoliation_energy_meV_per_Å2": 15.2, "exfoliation_energy_meV_per_atom": 40, "exfoliation_energy_from_a_better_stacking_meV_per_Å2": 15.5, "layer_band_gap_eV": 5.09, "layer_gap_is_direct": null, "layer_least_direct_gap_eV": 5.12, "layer_least_direct_gap_at": "Γ", "layer_band_gap_hse06_eV": 6.04, "layer_ionisation_energy_eV": 6.31, "layer_electron_affinity_eV": 1.21, "layer_magnetic_order": "none", "layer_thickness_between_outermost_nuclei_Å": 3.93, "layer_strain_when_freed_percent": 0.0, "layer_spacing_in_the_crystal_Å": 6.17, "shortest_contact_between_layers_Å": 2.99}, "ground_state": {"method": "r²SCAN+rVV10", "program": "dft", "energy_above_hull_meV_per_atom": 57, "magnetic_order": "none"}, "notes_on_the_results": {"notes": ["By an estimate from runs of rigid layers, the crystal would gain 0.3 meV/Å² by sliding its layers to another stacking.", "The layer's gap comes out indirect, with its valence top at Γ and its conduction bottom at a point 0.5 of the way from Γ to X, but by under 0.1 eV, too little for the method to settle.", "In HSE06, by the DFT code, at the same positions and without spin–orbit coupling, the layer's gap is 6.04 eV, direct or nearly so. The crystal's gap in HSE06 is 5.66 eV.", "The remaining notes are on the crystal's structure and ground state.", "The crystal lies 57 meV per atom above another structure of this formula, one from the Materials Project in space group P2_1/c too but with its atoms arranged differently."]}, "run_times": {"this_property": ["r²SCAN+rVV10 single point, 13 runs (20 atoms, 60 k-points): 6 to 16 s each on 16 vCPUs, summing to 1.8 min.", "r²SCAN+rVV10 single point, 2 runs (20 atoms, 12 k-points, cell with vacuum): 22 to 28 s each on 4 vCPUs (AMD EPYC).", "r²SCAN+rVV10 relaxation in a fixed cell, 3 runs (20 atoms, 12 k-points, cell with vacuum): from 9 s (5 steps) to 14 s (7 steps) on 16 vCPUs (AMD EPYC), summing to 32 s.", "r²SCAN+rVV10 single point with band energies, 2 runs (20 atoms, 12 k-points, cell with vacuum): 10 s (bands at 15 k-points) and 31 s (bands at 46 k-points) on 16 vCPUs (AMD EPYC).", "HSE06 single point with band energies (20 atoms, 9 k-points, bands at 1 k-point, cell with vacuum): 19 s on 32 vCPUs (AMD EPYC).", "HSE06 single point with band energies (20 atoms, 18 k-points, bands at 2 k-points): 23 s on 16 vCPUs (AMD EPYC).", "Together these used 68 vCPU-minutes."]}}